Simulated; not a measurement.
{"formula": "Ta2PdPt9", "space_group": "P4/mmm", "property": "relaxed structure and formation energy", "method": {"name": "r²SCAN", "program": "our DFT code", "known_error": "On alloys and other crystals with few anions or none in our tests, it missed measured formation enthalpies by 0.05 eV per atom and volumes by 1.5% on average. Its competing phases and elements may have used any of our builds. Put on one zero, their energies agreed within 0.13 meV per atom in nine of ten, but about one magnetic run in fifty ended in another state."}, "notes": ["A learned potential took the relaxation's first steps, and DFT finished it. No distortion of lower symmetry was looked for, except any that an order of spins or orbitals brings, so the crystal may be unstable against one.", "The values with spin–orbit coupling rest on a further run, with no atom moved. All the others leave it out. In our tests on six compounds, our DFT code and VASP differed by 0.01 eV per atom on average in the coupling's effect on the formation energy.", "The hull is built from a list of measured and predicted phases of these elements, in the same method. Most of those were relaxed by a learned potential and then loosely by DFT, which in a few left the potential's cell as it was.", "In our tests the cohesive energies of 22 transition metals missed by 0.4 eV per atom on average, and a compound carries its elements' errors in proportion.", "The states at the Fermi level are averaged over about 0.1 eV.", "A label such as Pt1 counts that element's sites, in the structure's order.", "The formation energy is relative to bcc Ta, fcc Pd (ferromagnetic in r²SCAN, unlike the real metal; the moments lower that metal by about 10 meV per Pd atom) and fcc Pt.", "Our list of phases has no other structure of this formula, so none was compared."], "structure": {"cell": {"a": 3.963, "c": 11.839}, "sites": [["Ta", "2g", 0, 0, 0.3243], ["Pd", "1a", 0, 0, 0], ["Pt", "1c", 0.5, 0.5, 0], ["Pt", "2e", 0, 0.5, 0.5], ["Pt", "2h", 0.5, 0.5, 0.3366], ["Pt", "4i", 0, 0.5, 0.1724]], "relaxed_in": "r²SCAN", "before_relaxation": {"source": "a calculated one from the Alexandria database", "space_group": "P4/mmm", "cell": {"a": 3.991, "c": 11.936}, "sites": [["Ta", "2g", 0, 0, 0.3246], ["Pd", "1a", 0, 0, 0], ["Pt", "1c", 0.5, 0.5, 0], ["Pt", "2e", 0, 0.5, 0.5], ["Pt", "2h", 0.5, 0.5, 0.3367], ["Pt", "4i", 0, 0.5, 0.1724]]}}, "values": {"formation_energy_eV_per_atom": -0.563, "energy_above_hull_meV_per_atom": 6, "cohesive_energy_eV_per_atom": 6.49, "band_gap_eV": 0.0, "states_at_fermi_level_per_eV_per_atom": 0.58, "unenhanced_sommerfeld_coefficient_mJ_per_K2_per_mol_of_atoms": 1.36, "density_g_per_cm3": 19.86, "volume_Å3_per_atom": 15.5, "magnetic_order": "none", "formation_energy_with_spin_orbit_eV_per_atom": -0.547, "band_gap_with_spin_orbit_eV": 0.0, "states_at_fermi_level_with_spin_orbit_per_eV_per_atom": 0.56, "dimensions_of_bonding": 3, "is_polar": false, "nearest_neighbours_Å": {"Ta–Pt": 2.68, "Pt–Pt": 2.77, "Pd–Pt": 2.8}, "neighbours": {"Ta": "12 Pt (4 at 2.68, 4 at 2.81 and 4 at 2.87 Å) [cuboctahedron]", "Pd": "12 Pt (4 at 2.80 and 8 at 2.84 Å) [cuboctahedron]", "Pt1": "4 Pd at 2.80 Å and 8 Pt at 2.84 Å [cuboctahedron]", "Pt2": "8 Pt (4 at 2.77 and 4 at 2.80 Å) and 4 Ta at 2.87 Å [cuboctahedron]", "Pt3": "8 Pt (4 at 2.77 and 4 at 2.78 Å) and 4 Ta at 2.81 Å [cuboctahedron]", "Pt4": "2 Ta at 2.68 Å, 8 Pt (2 at 2.78, 4 at 2.80 and 2 at 2.84 Å) and 2 Pd at 2.84 Å [cuboctahedron]"}, "shortest_distances_of_other_pairs_Å": {"Ta–Pd": 3.84, "Ta–Ta": 3.96, "Pd–Pd": 3.96}, "lowest_mixture_of_other_formulas": [{"formula": "TaPdPt6", "space_group": "P4/mmm", "share_of_atoms": 0.667, "formation_energy_eV_per_atom": -0.469, "structure_is_by_analogy": true}, {"formula": "TaPt3", "space_group": "P2_1/m", "share_of_atoms": 0.333, "formation_energy_eV_per_atom": -0.769, "structure_is_from": "the Materials Project"}], "energy_above_that_mixture_meV_per_atom": 6}, "notes_on_the_results": {"notes": ["No lower state came from starting with parallel or opposed spins."]}, "run_times": {"relaxation_and_ground_state": ["The learned potential PET-MAD, first guess at the structure, which DFT may not use (12 atoms): 15 s on 4 vCPUs (AMD EPYC).", "Our DFT code, r²SCAN single point, 9 runs (12 atoms): from 8 s (196 k-points, light settings) to 24 s (486 k-points) on 4 vCPUs (AMD EPYC), summing to 2.5 min.", "Our DFT code, r²SCAN single point, 3 runs (24 atoms, spin-polarised, light settings): from 14 s (98 k-points) to 28 s (128 k-points) on 16 vCPUs (AMD EPYC), summing to 57 s.", "Our DFT code, r²SCAN relaxation, 2 runs (12 atoms): 10 s (196 k-points, 6 steps) and 14 s (486 k-points, 5 steps) on 16 vCPUs (AMD EPYC).", "Our DFT code, r²SCAN single point with band energies (12 atoms, 256 k-points, bands at 126 k-points): 13 s on 16 vCPUs (AMD EPYC).", "Our DFT code, r²SCAN single point with density of states (12 atoms, 150 k-points, 1,200-point k-mesh for the density of states): 17 s on 16 vCPUs (AMD EPYC).", "Our DFT code, r²SCAN+SOC single point with density of states (12 atoms, 150 k-points, 1,200-point k-mesh for the density of states): 41 s on 16 vCPUs (AMD EPYC).", "Together these used 52 vCPU-minutes."]}}